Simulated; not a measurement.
{"property": "capture of carriers at a defect's level", "host": "monoclinic HfO₂", "formula": "HfO2", "space_group": "P2_1/c", "defect": "Ca on a site of Hf next to Y on a site of Hf", "symbol": "Ca_Hf–Y_Hf", "level": "(-1/-2)", "method": "Every value is calculated by DFT, and not measured, in our plane-wave PAW DFT code. Each is under its method's name: the screened hybrid HSE06; DD-r²SCAN, which is r²SCAN with a share of 1/ε∞ = 0.22 of unscreened exact exchange; the middle-range hybrid HISS; or plain r²SCAN, whose gap is too narrow. The cell has 144 sites, on r²SCAN's lattice, with one mean-value k-point and smooth cutoffs centred on 510 eV (HSE06 and HISS) and 540 eV (DD-r²SCAN and r²SCAN). Each charge's start came from a search of many sites, shapes and spins in r²SCAN and HSE06, on an earlier build. HSE06 relaxed those starts. To find two states that a downhill path joins, one charge's structure is then given the other charge and relaxed. Each method relaxed both states at those spins, and followed each along the line through the minima, with closed shells kept unpolarised. Lower electronic states were searched for at both minima's structures, and not at the other points. The points take a looser SCF tolerance than the default, which moved a test's energy by under 0.2 meV. Where the carrier leaves its orbital on the defect, the difference of the two curves is extended as a straight line. Levels have Kumagai and Oba's correction (Phys. Rev. B 89, 195205), and count from that method's own band edges. The ions beyond the cell are added, as a second vibration that a point charge displaces, to the relaxation energies, Huang–Rhys factors, light, barriers and cross-sections. Cross-sections follow Alkauskas, Yan and Van de Walle (Phys. Rev. B 90, 075202), on each method's anharmonic curves. All take HSE06's electron–phonon coupling with the bands within 26 meV of the edge, uncorrected for the cell's charge, and a point charge's Sommerfeld factor at HSE06's harmonic mean mass. That analysis is by our own code. There is no spin–orbit coupling, dispersion term, vibrational entropy or narrowing of the gap by vibrations.", "lab_check": {"result": "This kind missed most of the marks that were set before it was compared with measurements. Only its levels passed. The figures are HSE06's, mostly for Si, Ge and GaN, and no gate oxide or silicon nitride was checked.", "levels": "Passed in HSE06 and DD-r²SCAN, and missed in the other two. 55 of 57 were found, and missed by 0.13 eV on average (10% of the gap), and by up to 0.67. DD-r²SCAN's missed by 0.13, HISS's by 0.18 and r²SCAN's by 0.28. Differences within a host missed by 0.14 eV, which is 90% of their mean size, though those over 0.2 eV had the right sign in 93% of pairs. The only three in oxides (Ga₂O₃ and ZnO) were all about 0.4 eV too shallow (34 to 71% of their depth). HSE06's gaps of GaN and AlN are 8% too narrow, and the other hybrids' 5 to 16% too wide. Oxides' gaps may be further off.", "relaxation_energies": "Missed. 20 were too large by 0.17 eV on average (53% of the measured mean), as an offset and not a factor, and the other hybrids' were larger still. In GaN about 0.07 eV of that comes from how the measured ones are defined. Changes within a host were good to 28%, and those over 0.1 eV had the right sign in 96% of pairs. Ten phonon energies were 37% too low, largely as they leave out the ions beyond the cell.", "light": "Missed. All 16 energies were too low, by 0.45 eV on average (17%; DD-r²SCAN's missed by 12% and HISS's by 11%) and by up to 1.3 in ZnO, though changes over 0.2 eV within a host all had the right sign. Ten widths in GaN were within 11% on average, but their order was unreliable.", "cross_sections": "Missed badly. 30 of 44 got a value. The 16 that release under three times their relaxation energy were off by a median factor of 10, and by up to 10⁵. The other 14 were off by a median factor of about 6,000, and by up to 10¹⁰ or more, nearly all too low, as were all 7 at attractive centres.", "barriers": "Missed. The cross-sections' own had a value for only 11, which missed by 0.02 eV on average, or as much as their size. Of the 16 classical barriers on the curves, 8 were under 0.1 eV, and the rest were 0.12 to 2.3 eV. So a high barrier or a small cross-section here doesn't show that the real capture is slow."}, "known_error": "A random sample, of 69 levels of 25 defects, was repeated in HSE06 in a cell about twice as large, at one k-point. In gaps over 2 eV the levels moved by 0.3% of the gap on average, the relaxation energies by 1.5% of their mean and the barriers by 5% of theirs. In narrower gaps those were 1.3%, 7% and 27%, the last mostly in a few cases. Cross-sections typically moved under twofold, but at worst by over 10⁵ (in Ge). By the later, fuller set of those repeats, about one in nine distances between the minima, and one in seven Huang–Rhys factors, moved by 10% or more. Searching 26 crossings in all coordinates changed their barriers by about 20% of their mean, and lowered 5 by over 0.1 eV. In a small cell, VASP's HSE06 repeated 172 sums of the two relaxation energies to 0.3% of their mean in the wider gaps, and to 0.5% in the narrower. In one more it ended in another electronic state, and was 55% higher. A barrier that rests on an extended curve is rough. Searching 61 defects again, with three times the random moves, found a lower state at 7 of their 183 stable charges (4%).", "definitions": "Q is the mass-weighted distance along the straight line from the higher charge's minimum (x = 0) to the lower's (x = 1). A charge's relaxation energy is its energy at the other's structure above its own minimum. Its phonon energy is from the cell's curvature along Q about that minimum, and its Huang–Rhys factor counts the phonons in its relaxation. A barrier on the curves is the least classical energy at which the two states meet, with the carrier at its band's edge. Tunnelling or a crossing off the line can make a real activation energy far lower, and a repulsive centre's field adds to it. Marcus's is (released − λ)²/4λ, for the mean relaxation energy λ, where the two are within twofold. A capture is inverted if it releases more than the final charge's relaxation energy. Light's energies are vertical ones, between the level and that band's edge. They're given where they lie in the gap and both charges keep the carrier on the defect, and don't show that it glows. A width is at half height, for a Gaussian. It takes one vibration along the line for all those in the cell, and so is narrower than they would give wherever soft and stiff ones both take part. A cross-section is for direct capture by many phonons alone, into one final structure, and is the coefficient over √(3kT/m), with the density-of-states mass. It leaves out capture through excited or hydrogen-like states, other vibrations, Auger capture and light, so a real one can be far larger. The carrier is taken to be in its band, though many oxides trap holes by themselves. A host's atom between the sites, with an empty site beside it, has sometimes just swung aside by about 1 Å, with its bonds whole. A small v is a vacancy.", "notes_with_values_in_HSE06_unless_they_name_another_method": ["In this host HSE06 traps a hole with no defect, about 0.11 eV from its band's edge. So a defect binds one only by as much as its level is deeper than that.", "Some of these results are doubtful; see the notes after them."], "band_gap_eV": {"HSE06": 5.72, "DD-r²SCAN": 6.58, "HISS": 6.58, "r²SCAN": 4.59}, "level_above_valence_band_eV": {"HSE06": 2.18, "DD-r²SCAN": 2.37, "HISS": 2.63, "r²SCAN": 1.18}, "distance_between_the_minima_u½Å": {"HSE06": 7.89, "DD-r²SCAN": 7.88, "HISS": 7.91, "r²SCAN": 7.54}, "longest_move_of_an_atom_Å": {"HSE06": 1.57, "DD-r²SCAN": 1.57, "HISS": 1.6, "r²SCAN": 1.44}, "part_of_each_relaxation_energy_from_ions_beyond_the_cell_eV": 0.28, "states": [{"charge": -1, "net_spin_μB": 0, "structure_in_HSE06": "One O lies between the sites, with 1 O at 1.45 Å, 1 Hf at 2.28 Å, 1 Ca at 2.29 Å and 1 Y at 2.40 Å. One Ca lies on a 7-fold site of Hf, with 7 O at 2.20 to 2.38 Å. One Y lies on a 7-fold site of Hf, with 7 O at 2.16 to 2.40 Å. A 3-fold site of O is empty, 1.56 Å from the O, 2.17 Å from the Ca and 2.04 Å from the Y.", "relaxation_is_a_rough_one_from_an_extended_curve_in": "HISS and r²SCAN", "relaxation_energy_eV": {"HISS": 3.98, "r²SCAN": 2.13}, "phonon_energy_meV": {"HISS": 62, "r²SCAN": 62}, "Huang_Rhys_factor": {"HISS": 63.0, "r²SCAN": 33.0}}, {"charge": -2, "net_spin_μB": 1, "structure_in_HSE06": "One Ca lies on a 7-fold site of Hf, with 7 O at 2.20 to 2.45 Å. One Y lies on a 7-fold site of Hf, with 7 O at 2.16 to 2.30 Å. Those two atoms are 4.15 Å apart.", "relaxation_energy_eV": {"HSE06": 3.86, "DD-r²SCAN": 4.14, "HISS": 4.24, "r²SCAN": 3.77}, "phonon_energy_meV": {"HISS": 44, "r²SCAN": 46}, "Huang_Rhys_factor": {"HISS": 93.0, "r²SCAN": 79.0}}], "electron_capture": {"reaction": "Ca_Hf–Y_Hf(-1) + e⁻ → Ca_Hf–Y_Hf(-2)", "centre": "repulsive", "energy_released_eV": {"HSE06": 3.54, "DD-r²SCAN": 4.21, "HISS": 3.95, "r²SCAN": 3.4}, "barrier_rests_on_an_extended_curve_in": "r²SCAN", "barrier_on_the_curves_eV": {"HISS": "not found, as too few points count", "r²SCAN": 0.04}, "Marcus's_barrier_eV": {"HISS": 0.0, "r²SCAN": 0.02}, "emitted_light_eV": {"DD-r²SCAN": 0.07}}, "hole_capture": {"reaction": "Ca_Hf–Y_Hf(-2) + h⁺ → Ca_Hf–Y_Hf(-1)", "centre": "attractive", "energy_released_eV": {"HSE06": 2.18, "DD-r²SCAN": 2.37, "HISS": 2.63, "r²SCAN": 1.18}, "barrier_rests_on_an_extended_curve_in": "HISS and r²SCAN", "Marcus's_barrier_eV": {"HISS": 0.13, "r²SCAN": 0.26}, "absorbed_light_that_frees_the_carrier_eV": {"DD-r²SCAN": 6.51}}, "agreement_between_methods": {"the_level_lies": {"in the gap's lower half": "HSE06, DD-r²SCAN, HISS and r²SCAN"}, "the_electron's_capture_is": {"not inverted": "HISS and r²SCAN"}, "the_hole's_capture_is": {"not inverted": "HISS and r²SCAN"}}, "atoms_in_HSE06": {"orbital_that_takes_the_carrier": "By Löwdin's projections at x = 0.3 and one k-point, which can make like atoms differ, it has 47% on O1 (mostly p) and 36% on O2 (mostly p), and 1% on the half of the atoms that is furthest from the defect.", "bonds_and_near_distances_that_change_most_Å_from_-1_to_-2": ["Hf2–O1 3.676 → 2.139", "O2–O1 1.448 → 2.930", "Hf1–O1 2.284 → 3.721", "O1–Y1 2.401 → 2.191", "Hf3–O2 2.155 → 2.004", "Hf3–O13 2.114 → 2.261"], "columns": "atom | place at x = 0, in Å from the defect's middle | move to x = 1, in Å | moments at x = 0 and 1, in μB | Bader charges likewise", "nearest_atoms": ["Ca1 | -1.28 -1.56 0.04 | -0.03 0.03 0.05 | 0.00 0.01 | 1.58 1.58", "Y1 | 1.65 1.13 -0.27 | 0.12 0.07 -0.10 | 0.00 0.01 | 2.25 2.24", "O1 | -0.30 0.33 0.88 | 0.14 -0.13 -1.56 | 0.00 0.80 | -0.73 -0.83", "O2 | -0.33 -0.65 1.94 | -0.12 -0.07 0.14 | 0.00 0.01 | -0.77 -1.35", "O3 | 0.48 2.84 0.35 | -0.03 -0.10 0.03 | 0.00 0.03 | -1.36 -1.36", "O4 | 0.71 -2.46 0.35 | -0.04 -0.01 0.00 | 0.00 0.01 | -1.37 -1.35", "O5 | -1.99 -3.00 -1.47 | 0.00 0.01 0.01 | 0.00 0.00 | -1.40 -1.40", "O6 | 2.43 -0.39 1.14 | -0.03 0.04 -0.01 | 0.00 0.00 | -1.41 -1.42", "O7 | 0.82 1.76 -2.25 | 0.08 0.10 -0.13 | 0.00 0.01 | -1.38 -1.37", "O8 | -2.43 -3.05 1.30 | -0.02 -0.03 0.01 | 0.00 0.00 | -1.40 -1.40", "O9 | 2.82 2.25 1.33 | 0.04 0.04 0.00 | 0.00 0.00 | -1.41 -1.42", "Hf1 | -1.69 0.82 2.62 | 0.01 -0.10 0.05 | 0.00 0.00 | 2.77 2.75", "O10 | 3.26 2.32 -1.38 | 0.08 0.06 -0.04 | 0.00 0.00 | -1.42 -1.42", "O11 | -2.28 -0.29 -1.63 | -0.19 -0.01 -0.05 | 0.00 0.00 | -1.42 -1.40", "Hf2 | -0.91 0.83 -2.71 | 0.06 -0.04 0.09 | 0.00 0.01 | 2.71 2.75", "O12 | 0.32 -0.77 -3.16 | 0.03 -0.01 -0.02 | 0.00 0.05 | -1.39 -1.35", "Hf3 | 1.38 -1.93 2.22 | -0.17 0.10 0.00 | 0.00 0.00 | 2.75 2.76", "O13 | 2.93 -3.02 1.29 | -0.03 0.02 -0.02 | 0.00 0.00 | -1.40 -1.41"]}, "host_crystal": {"primitive_cell_Å": ["5.1136 0.0000 -0.0068", "0.0000 5.1816 0.0000", "-0.8647 0.0000 5.2237"], "supercell_matrix": [[-1, 2, -1], [1, 2, 1], [2, -1, -1]], "nearest_image_Å": 12.4, "means_over_directions_in_r²SCAN": {"optical_permittivity": 4.55, "static_permittivity": 17.6, "mean_longitudinal_optical_phonon_meV": 83}, "masses_of_one_band_and_valley_in_HSE06": {"electron": {"density_of_states": 1.6, "harmonic_mean": 1.3}, "hole": {"density_of_states": 3.1, "harmonic_mean": 2.7}}}, "notes_on_the_results": {"notes_with_values_in_HSE06_unless_they_name_another_method": ["This Ca_Hf–Y_Hf(-2) lies 0.08 eV above the lowest that was found at that charge, and so is metastable. The level between the two charges' lowest states is at 2.10 eV from the valence band's edge.", "Ca_Hf–Y_Hf(-2) is never the lowest charge (a negative U), by at least 0.42 eV: -1 and -3 are equal at 1.68 eV from the valence band's edge.", "In the search for starts this pair at -2 lay above its separated parts at every Fermi level, so there it isn't bound, and would last only while they can't move.", "In HSE06 and DD-r²SCAN the two states didn't keep one localised orbital and their own minima along the line, so there are no curves.", "In HISS and r²SCAN the carrier changes its orbital on the defect between the minima. The curves keep to one orbital, so barriers beyond that change are less sure.", "In HISS and r²SCAN a curve has a hump between the minima, so the straight line is a poor path, and its barriers, phonon energies and cross-sections may be far off.", "In r²SCAN an atom ended over 0.25 Å from its start, so the values are for another structure than HSE06's."]}, "run_times": ["HSE06 relaxation and search for lower electronic states in our DFT code, 4 runs (144 atoms): 38 to 67 s each on one H100.", "HSE06 in our DFT code: both charges' relaxations, the points of both curves, and the searches for lower electronic states (144 atoms): 393 s on one H100.", "HSE06 relaxation of the perfect supercell, and band edges in the primitive cell, in our DFT code (144 atoms): 19 s on one H200.", "HSE06 electron–phonon couplings with the band edges in our DFT code (144 atoms): 72 s on one H100.", "DD-r²SCAN in our DFT code: both charges' relaxations, the points of both curves, and the searches for lower electronic states (144 atoms): 488 s on one H100.", "DD-r²SCAN relaxation of the perfect supercell, and band edges in the primitive cell, in our DFT code (144 atoms): 17 s on one H200.", "HISS in our DFT code: both charges' relaxations, the points of both curves, and the searches for lower electronic states (144 atoms): 499 s on one H100.", "HISS relaxation of the perfect supercell, and band edges in the primitive cell, in our DFT code (144 atoms): 49 s on one H200.", "r²SCAN in our DFT code: both charges' relaxations, the points of both curves, and the searches for lower electronic states (144 atoms): 1,957 s on 32 vCPUs (AMD EPYC 9755).", "r²SCAN relaxation of the perfect supercell, and band edges in the primitive cell, in our DFT code (144 atoms): 20 s on 32 vCPUs (AMD EPYC)."]}